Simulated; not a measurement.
{"formula": "BiCuZrS4", "space_group": "Imma", "property": "dielectric response", "method": {"name": "r²SCAN perturbation theory, at 0 K", "program": "dft", "known_error": "In our tests of r²SCAN on salts of Pb or Bi, without spin–orbit coupling, the static permittivity was typically 17% from the measured one and up to 68% (12 crystals), and the electronic permittivity was typically 26% too low where it was over 10 (6 crystals)."}, "notes": ["Our six compounds of Cu had electronic permittivities 15 to 38% too high.", "The indices and the reflectance, at normal incidence, hold well below the gap and above the vibrations, and the polarisability is by Clausius and Mossotti's relation. A single permittivity is a mean over directions, and the single index and the reflectance follow from the mean electronic permittivity. The principal indices are listed lowest first, and the birefringence is their spread.", "Tensors have x along a and y in the plane of a and b, and a Born tensor is that of the atom at its site's listed position, with a row for each direction of the field. An element's sites are numbered in the structure's order.", "The listed frequencies are harmonic, at Γ and transverse, with each degenerate set given once. Stability away from Γ wasn't calculated.", "The remaining notes are on the crystal's structure and ground state.", "r²SCAN puts Cu's and Ag's filled d levels too high, so such a compound's gap is typically 0.6 to 1.1 eV too narrow, and can close."], "caution": "Some of these results are doubtful; see the notes after them.", "values": {"static_permittivity": 30.2, "electronic_permittivity": 11.2, "ionic_permittivity": 18.9, "refractive_index": 3.35, "principal_refractive_indices": [3.332, 3.347, 3.381], "birefringence": 0.049, "reflectance_below_the_gap": 0.292, "electronic_polarisability_Å3_per_formula_unit": 28.8, "static_permittivity_tensor": [[37.3, 0, 0], [0, 26.0, 0], [0, 0, 27.4]], "electronic_permittivity_tensor": [[11.1, 0, 0], [0, 11.2, 0], [0, 0, 11.4]], "born_charges_e": [{"site": "Bi", "mean": 4.7, "tensor": [[4.12, 0, 0], [0, 5.48, 2.26], [0, 2.34, 4.51]]}, {"site": "Cu", "mean": 1.02, "tensor": [[1.08, 0, 0], [0, 1.01, 0], [0, 0, 0.97]]}, {"site": "Zr", "mean": 5.38, "tensor": [[6.35, 0, 1.47], [0, 3.9, 0], [0.78, 0, 5.87]]}, {"site": "S1", "mean": -2.75, "tensor": [[-3.36, 0, 0], [0, -2.55, -0.43], [0, -0.47, -2.34]]}, {"site": "S2", "mean": -2.8, "tensor": [[-2.41, 0, -0.85], [0, -2.64, 0], [-0.65, 0, -3.34]]}], "infrared_active_frequencies_cm-1": [41, 60, 64, 78, 83, 93, 119, 142, 145, 163, 170, 174, 185, 187, 201, 222, 283, 294, 300, 319], "permittivity_that_each_adds": [0.0, 0.08, 0.59, 0.05, 0.36, 1.01, 1.54, 6.65, 0.62, 0.61, 2.31, 3.9, 0.29, 0.04, 0.02, 0.0, 0.42, 0.19, 0.09, 0.17], "other_optical_frequencies_cm-1": [40, 83, 85, 106, 106, 163, 214, 219, 220, 227, 229, 231, 242, 265, 266, 269, 295, 316, 337], "highest_polar_longitudinal_frequency_cm-1": 336}, "structure": {"cell": {"a": 7.525, "b": 7.606, "c": 10.916}, "sites": [["Bi", "4a", 0, 0, 0], ["Cu", "4e", 0, 0.25, 0.6227], ["Zr", "4c", 0.25, 0.25, 0.25], ["S", "8h", 0, 0.0115, 0.2551], ["S", "8i", 0.2327, 0.25, 0.4845]], "relaxed_in": "r²SCAN", "starting_structure": "a calculated one from the Alexandria database"}, "ground_state": {"method": "r²SCAN", "program": "dft", "energy_above_hull_meV_per_atom": 17, "magnetic_order": "none"}, "notes_on_the_results": {"notes": ["The k-mesh may be coarse for the vibrations. It wasn't refined further, since a small error in their forces would change the static permittivity by under 4%.", "The least direct gap is only 0.62 eV in r²SCAN, whose gaps are usually too narrow, and spin–orbit coupling is left out, so the electronic permittivity and the figures that follow from it may be far off.", "Of the 18.9 that the ions add to the mean permittivity, 6.65 comes from the vibration at 142 cm⁻¹ (kinetic energy 52% S, 28% Zr and 20% Cu), 3.90 from that at 174 cm⁻¹ (75% S and 21% Zr) and 2.31 from that at 170 cm⁻¹ (82% S and 13% Zr). The lowest vibration that adds 0.1 or more is at 64 cm⁻¹ (52% Cu and 44% Bi), and adds 0.59. The polar vibrations' mean frequency, weighted by what each adds and taken over inverse squares, is 134 cm⁻¹.", "The lowest optical vibration's kinetic energy is 86% Bi, and the highest one's 100% S.", "The structure's symmetry forbids piezoelectricity."]}, "run_times": {"this_property": ["r²SCAN DFPT Γ-point phonons, permittivity and Born charges with their ground state (14 atoms, 5×5×5 k-mesh, further k-points of its own for the field's response): 2.2 min on 16 vCPUs (Intel Xeon)."]}}